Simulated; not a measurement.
{"formula": "Rb2V3O8", "space_group": "P4bm", "property": "orbital make-up of the electronic states", "method": {"name": "r²SCAN+U (U = 1 eV on V), with Löwdin's projections of the states", "program": "our DFT code", "known_error": "In our tests on eleven compounds of Cr to Ni, VASP's U, which acts on other orbitals than our DFT code's, gave the d states 1 to 9 points more of the valence edge, in one made the lowest empty state another band's, and moved the d states' centre up by up to 0.4 eV and the anion's p down by up to 0.6 in the five where those were compared, while another choice of orbitals often changes a share by 10 to 60% of itself."}, "notes": ["Our DFT code projects the states on free atoms' orbitals, made orthogonal by Löwdin's method, and our own script averages over energy, so counts and shares are approximate.", "A shell's centre is the mean energy of the middle 80% of its filled states, over all its element's atoms, and its marks are the means around their 10% and 90% points. Its count includes its share of the bonds, so a formally empty shell has one too.", "What a shell has below the lowest energy that is counted, as in the 2s bands of N, O and F, is left out, so its count can be short.", "Energies are from the valence-band top, and states are counted down to −12 eV, or −17 for Rb 4p. A shell may have gaps between its marks, so its centre is a mean and needn't be a level. Weight in a distant band can pull a mark far out, and the centre too.", "The U lowers the filled states of the shell that it acts on and raises the empty ones, so these figures depend on its size.", "The shares of the highest filled and the lowest empty state are means over any states that are degenerate with them. Those within 0.3 eV can differ, since a flatter band nearby can outweigh that state.", "The rest of the states lies in shells that aren't named, such as most elements' outer s, or in no orbital, as between the atoms. Most metals' empty p shells aren't projected on, so their neighbours' counts and shares take in part of that weight.", "These states are calculated without spin–orbit coupling, which would split Rb 4p.", "The remaining notes are on the crystal's structure and ground state.", "r²SCAN+U can choose the wrong magnetic order, or give one to a crystal that really has none.", "A U can give moments to a compound with one d electron that really has none, as it does the metal SrVO₃, and VO₂, whose ions really pair."], "caution": "The crystal's structure or ground state is in some doubt; see the notes after the results.", "values": {"filled_shells": {"Rb 4p": {"electrons_per_atom": 6.0, "centre_eV": -10.11, "lower_mark_eV": -10.2, "upper_mark_eV": -10.0}, "V 3d": {"electrons_per_atom": 3.0, "centre_eV": -4.56, "lower_mark_eV": -5.7, "upper_mark_eV": -1.7}, "O 2p": {"electrons_per_atom": 4.8, "centre_eV": -3.85, "lower_mark_eV": -5.5, "upper_mark_eV": -2.5}}, "shares_within_0.3_eV_of_the_valence_band_top_percent": {"V 3d": 78, "O 2p": 20, "the rest": 2}, "shares_within_0.3_eV_of_the_conduction_band_bottom_percent": {"V 3d": 74, "O 2p": 23, "the rest": 3}, "shares_of_the_highest_filled_state_percent": {"V 3d": 77, "O 2p": 21, "the rest": 2}, "shares_of_the_lowest_empty_state_percent": {"V 3d": 70, "O 2p": 26, "the rest": 4}, "other_spins_edge_below_the_valence_band_top_eV": 2.03, "other_spins_edge_above_the_conduction_band_bottom_eV": 0.04, "top_and_bottom_have_opposite_spins": false}, "structure": {"cell": {"a": 8.898, "c": 5.614}, "sites": [["Rb", "4c", 0.1698, 0.6698, 0], ["V", "2a", 0, 0, 0.4695], ["V", "4c", 0.3664, 0.8664, 0.4749], ["O", "2a", 0, 0, 0.7546], ["O", "2b", 0.5, 0, 0.3594], ["O", "4c", 0.3703, 0.8703, 0.7655], ["O", "8d", 0.085, 0.1929, 0.3672]], "relaxed_in": "r²SCAN+U (U = 1 eV on V)", "starting_structure": "a calculated one from the Materials Project"}, "ground_state": {"method": "r²SCAN+U", "program": "our DFT code", "energy_above_hull_meV_per_atom": 0, "magnetic_order": "ferromagnetic", "kind_of_order_is_decided_in_this_method": false}, "notes_on_the_results": {"notes": ["The highest energy at which Rb 4p holds most of the states is −10.01 eV, and the next band begins 4.00 eV above that.", "The remaining notes are on the crystal's structure and ground state.", "The magnetic order is undecided, since the lowest states are too close to rank with confidence.", "The electrons with a U may settle in several states, and this is the lowest that a search found in this cell."]}, "run_times": {"this_property": ["Our DFT code, r²SCAN+U single point with density of states (26 atoms, 45 k-points, 490-point k-mesh for the density of states, spin-polarised): 1.8 min on 16 vCPUs (AMD EPYC)."]}}